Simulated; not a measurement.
{"formula": "Ba2Fe2O5", "space_group": "Imma", "property": "lattice thermal conductivity", "of": {"temperature_K": 600}, "method": {"name": "the phonons' Boltzmann equation with three-phonon, four-phonon and isotope scattering but none by spins, and wave-like tunnelling between branches, on forces from r²SCAN+U", "program": "The DFT code, phono3py 4.13 and FourPhonon 1.3, with our own scripts for the force constants", "known_error": "In our tests near 300 K, some in PBEsol, crystals that were too anharmonic for this method or had imaginary modes came out at 0.3 to 4 times the measured value."}, "notes": ["The crystal is taken as perfectly ordered, and any mixing of its elements on one kind of site, as in a solid solution, would usually lower the conductivity, and greatly if their masses differ widely.", "The forces are those of the antiferromagnetic state that was calculated, at 0 K. Heat that the spins carry is left out, and so is their scattering of phonons. That scattering would lower the lattice's part, above all where the spins are disordered. In our test at 300 K, MnF₂, MnO and MnTe, and NiO and Fe₂O₃ with a U, came out at 0.7 to 1.4 times their measured conductivities, but Cr₂O₃ at 3.4 times.", "An element's sites are numbered in the order in which the structure lists them.", "Wavevectors q are in the reciprocal axes of the conventional cell. After ≡ comes the shortest equivalent one.", "The remaining notes are on the crystal's structure and ground state.", "In our tests on oxides, the gap in r²SCAN with a U missed measured ones by 0.5 eV on average, and was about as often too wide as too narrow.", "r²SCAN+U can choose the wrong magnetic order, or give one to a crystal that really has none."], "caution": "Some of these results are doubtful; see the notes after them.", "structure": {"cell": {"a": 5.795, "b": 15.535, "c": 5.885}, "sites": [["Ba", "8h", 0, 0.1163, 0.5003], ["Fe", "4a", 0, 0, 0], ["Fe", "4e", 0, 0.25, 0.0528], ["O", "4c", 0.25, 0.25, 0.25], ["O", "8g", 0.25, 0.0078, 0.25], ["O", "8h", 0, 0.1375, 0.9451]], "relaxed_in": "r²SCAN+U (U = 2.5 eV on Fe)", "starting_structure": "a calculated one from the Materials Project"}, "values": {"conductivity_W_per_m_K": null}, "ground_state": {"method": "r²SCAN+U", "program": "dft", "energy_above_hull_meV_per_atom": 22, "magnetic_order": "antiferromagnetic"}, "notes_on_the_results": {"notes": ["The conductivity isn't settled, since at 600 K the calculated widths of its phonons are on average 16.7% of their frequencies, counting none as over 100%, and we trust this perturbation theory only up to 8%. Without four-phonon scattering, whose calculated rates are unsure once they are so high, the mean width would be 10.9%. The fitted force constants give no imaginary phonon.", "The solution itself came to 1.31 W/(m K), as a mean over directions. That and the figures below may be far off, and count as no values. In our tests, crystals that were too anharmonic mostly came out at 0.4 to 0.9 times their measured conductivities, but CuI at 4 times. The force constants were fitted to the forces in 40 randomly displaced supercells, with Born charges found by perturbation theory with PBEsol+U, on the crystal as relaxed in that, with a U of 3.5 eV on Fe.", "By direction, the solution came to 1.66 W/(m K) along a, 1.07 along b and 1.18 along c.", "The heat capacity is 2.68 MJ/(m³ K). In displacements as large as classical thermal motion's, the cubic forces are 24% of the harmonic ones. The strongest bonds set that figure, which says little of a loosely held atom. Over all the modes, most of which carry little heat, the phonons' widths are on average 16.7% of their frequencies, and would be 10.9% without four-phonon scattering. Four-phonon collisions make 25% of the scattering of those that carry the heat.", "Half of the heat is carried by phonons below 63 cm⁻¹, and nine tenths below 414, in a spectrum that reaches 805 and whose widest gap runs from 494 to 557. Half is carried by free paths of over 2.9 nm, in modes that hold 0.97% of the heat capacity. Half is carried by phonons that are faster than 2.8 km/s, and half by those that live longer than 1.1 ps. These medians follow whichever modes still carry the heat, so more scattering can raise them.", "By frequency, in steps of 100 cm⁻¹ from zero, the shares of the heat are 59, 13, 9, 7, 3, 1 and 3%, with 4% above 700. By branch, counted from the lowest at each wavevector, the first 6 carry 12, 25, 17, 2, 1 and 1%, and the other 48 together 42%.", "These are the 8 modes with the largest shares of the heat on this mesh of 378 wavevectors, each with its number of equivalent wavevectors, its frequency, speed and lifetime, and their joint share: branch 3 at q = (0, 0, 1/7), ×2, 46 cm⁻¹, 5.3 km/s, 5.8 ps, 4.4%; branch 3 at q = (1/9, 0, 0), ×2, 38 cm⁻¹, 5.7 km/s, 7.1 ps, 4.3%; branch 2 at q = (0, 1/3, 0), ×2, 24 cm⁻¹, 3.2 km/s, 18 ps, 4.3%; branch 2 at q = (1/9, 0, 1/7), ×4, 35 cm⁻¹, 3.3 km/s, 9.1 ps, 4.0%; branch 2 at q = (1/9, 1/3, 1/7), ×8, 42 cm⁻¹, 3.1 km/s, 4.2 ps, 2.8%; branch 2 at q = (1/9, 0, 0), ×2, 21 cm⁻¹, 3.3 km/s, 12 ps, 2.6%; branch 3 at q = (1/9, 0, 1/7), ×4, 54 cm⁻¹, 4.9 km/s, 2.2 ps, 2.2%; branch 3 at q = (1/9, 1/3, 0), ×4, 54 cm⁻¹, 5.2 km/s, 2.0 ps, 2.0%. The modes nearest Γ also stand for the longer waves that the mesh misses, so their shares, and those of the lowest frequencies, depend on the mesh. The four-phonon rates are sampled at random, so the lifetime and share of a mode that is scattered mostly that way can be far off.", "It would be 21% higher without four-phonon scattering, the same with one isotope of each element, and the same by relaxation times, which treat every collision as resisting the flow. Tunnelling between modes gives 49% of it, or 0.64 W/(m K), which is left out of the shares of the heat above. Our own correction for the longest sound waves, which phono3py's mesh samples poorly, gives 7% of the conductivity. In grains of 100 nm, whose walls scatter every phonon, it is 1.23 W/(m K), or 94% as much. That includes 0.64 W/(m K) of tunnelling, which was calculated again with the walls' scattering added to the modes' widths. Of the heat in those grains, tunnelling aside, half is carried below 81 cm⁻¹ and nine tenths below 437, and the lowest three branches carry 50%. With tunnelling, the conductivity within such a grain is 1.57 W/(m K) along a, 1.01 along b and 1.12 along c. Tunnelling isn't calculated again for the mean values without four-phonon scattering and with one isotope of each element, but is held at 0.64 W/(m K).", "By the fitted force constants, the lowest optical mode at Γ is 88 cm⁻¹, with 95% of its kinetic energy on O (86% on O1); and the lowest mode of the waves that double the cell, at the zone-boundary point q = (0, 0, 1) ≡ (0, 1, 0), is 49 cm⁻¹, moving the atoms mostly along c, with 65% of its kinetic energy on Ba, 18% on O (10% on O3) and 16% on Fe (15% on Fe1). A mode can be low because its atoms are heavy, so these shares needn't show which atom is held most loosely.", "At 600 K its phonons are strongly damped. Heat then also shifts their frequencies, which is left out, and can change the value by a third or more.", "A separate calculation of its harmonic spectrum, by frozen waves, found no imaginary mode at its own wavevectors.", "The remaining notes are on the crystal's structure and ground state.", "The crystal's relaxation began in space group Ima2 with 18 atoms in the primitive cell, and ended within 0.03 Å of the higher symmetry of space group Imma.", "The crystal lies 22 meV per atom above another structure of this formula, one from the Materials Project in space group P2_1/c."]}, "run_times": {"this_property": ["Drawing of randomly displaced supercells: 2 s on 4 vCPUs (AMD EPYC).", "r²SCAN+U single point, 44 runs (spin-polarised): from 14 s (108 atoms, 2 k-points) to 2.1 min (180 atoms, 4 k-points) on 16 vCPUs (AMD EPYC), summing to 39 min.", "PBEsol+U single point (36 atoms, 18 k-points, spin-polarised): 28 s on 4 vCPUs (AMD EPYC).", "PBEsol+U relaxation, 2 runs (36 atoms, spin-polarised): 30 s (18 k-points, 7 steps) and 34 s (80 k-points, 2 steps) on 16 vCPUs (AMD EPYC).", "PBEsol+U single point with band energies, 3 runs (36 atoms, 80 k-points, spin-polarised): from 50 s (bands at 13 k-points) to 85 s (bands at 48 k-points) on 16 vCPUs (AMD EPYC), summing to 3.4 min.", "PBEsol+U DFPT permittivity and Born charges with their ground state (36 atoms, 32 k-points, further k-points of its own for the field's response, spin-polarised): 2.4 min on 16 vCPUs (AMD EPYC).", "phono3py and FourPhonon, phonon Boltzmann transport with three-phonon scattering and randomly sampled four-phonon processes, after a fit of force constants to given forces (18 atoms, 378 three-phonon q-points): 3.7 min on 16 vCPUs (Intel Xeon).", "Together these used 13 vCPU-hours."]}}